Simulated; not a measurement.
{"step": "BN* → B* + N*", "face": "RuAl(100)", "about": "Part of a survey of atoms and small clusters of C, B, Si and P, some with N or O, which a precursor or co-reactant might leave in the thermal atomic layer deposition of RuAl on itself. The slab was cut from the crystal at rev-vdW-DF2's lattice (a = 2.993 Å), and is 8.8 Å thick, with its lowest 57% of atoms held and Al outermost. In rev-vdW-DF2 it had the lowest surface energy of 8 endings of 5 low-index faces that aren't polar, each in its smallest cell, at chemical potentials midway between those of the film's equilibria with its two neighbouring solids. In rev-vdW-DF2's tests of this slab with Cl, CO and an adatom, a finer k-mesh than the energies' moved an energy of adsorption by up to 0.02 eV (0.9%), a wider cell (where the site was the same) by 0.02 eV (0.9%), and more held layers by 0.02 eV (1.2%), where the percentages are of those energies' mean size.", "method": "Plane-wave PAW DFT in our DFT code. rev-vdW-DF2 made the structures and vibrations, from starts that learned potentials proposed, and r²SCAN+rVV10, optB88-vdW and RPBE are single points on those structures. optB88-vdW is close kin to rev-vdW-DF2, so their agreement shows little, and RPBE has no dispersion, so it binds large fragments too weakly. A star marks what is adsorbed. Each fragment is alone in its cell on a clean face, where a film that grows is crowded and rough. Energies are electronic, with no zero-point energy unless they say so. The slab is Al48Ru36, with its lowest 48 atoms held, in a cell of 1.07 nm² by 22.5 Å, with a dipole correction. Its k-mesh is 2×2 shifted for structures and 3×3 for energies, which are extrapolated from a Gaussian smearing of 0.2 eV. Each energy had a search for lower electronic states. rev-vdW-DF2's also tested for a magnet, and the other methods have spin only where it found one. Wavenumbers are with the slab held still, so by the reduced mass the stretch of a bond to one of its atoms is too low, by up to about half where that atom is much the lighter. Reactants and products are each at their lowest found, and apart, from runs that aren't among those timed here. Atoms count as bonded within 1.22 times the sum of their covalent radii plus 0.1 Å, and hollows of different stacking aren't told apart.", "search": "The learned potential PET-MAD began 18 scans and 40 guesses with the bonds half made, and refined the lowest, which it also tried at 24 other places. Another learned potential climbed from 32 copies of the lowest tops. DFT tried 2 of the lowest paths, and a lower one may exist. Moves between sites and conformers are taken to be faster than the step. One calculator jumped between all these structures, which is the likely cause of any warning on its trajectory's energy.", "known_errors": ["Against 15 barriers of small molecules on Ru, Rh, Ir and NiAl, derived from measurements (three are those of functionals that match molecular beams, one of them RPBE), the mean absolute error was 0.41 eV (46% of the mean size) in rev-vdW-DF2, 0.50 (55%) in r²SCAN+rVV10, 0.35 (39%) in optB88-vdW and 0.16 (18%) in RPBE. On average rev-vdW-DF2 put the 7 from the gas 0.56 eV (77%) too low, the 5 splittings on the surface 0.29 eV (31%) too low and the 3 recombinations 0.28 eV (22%) too high. In rev-vdW-DF2, 29 differences between them of over 0.2 eV (0.87 on average) were 58% off, and 86% had the right sign. So rev-vdW-DF2 missed our pass mark (0.2 eV and 25%, with differences under 50% off and 85% right in sign). RPBE met it. Trends between faces are barely tested. No measured case had a halogen, a precursor or a large ligand, or was on Mo or a silicide.", "No measured case had B, Si, P, a bare cluster or a C–C scission, and the error in an energy of formation grows with each atom.", "A random 162 steps were searched again on PET-MAD alone, about three times as hard and from another seed. In rev-vdW-DF2 its top was over 0.1 eV lower (about 14% of a typical barrier) in 24, and that much higher in 11. Only 10 of the lower ones were converged saddles that lead to the products, and those were at most 0.5 eV lower.", "As a test of the program alone, VASP made r²SCAN+rVV10 single points on the same structures for 1099 steps of smaller fragments without spin. Its barriers differed from our DFT code's by a mean 0.004 eV (0.6% of their mean size), and by at most 0.03."], "outcome": "The top is a saddle that was converged on DFT's forces, with a negative curvature along its mode. DFT relaxations from its two sides gave the structures before and after it. Those could stop at 0.05 eV/Å, so either may be a shelf and no true minimum.", "top_above_the_reactants_eV": {"rev-vdW-DF2": 2.22, "r²SCAN+rVV10": 2.44, "optB88-vdW": 2.28, "RPBE": 2.14, "range": "0.30 eV, 13% of their mean size (0.22 eV without RPBE)"}, "reaction_energy_eV": {"rev-vdW-DF2": 1.43, "r²SCAN+rVV10": 1.71, "optB88-vdW": 1.44, "RPBE": 1.24, "range": "0.47 eV, 32% of their mean size (0.28 eV without RPBE)", "signs": "agree"}, "rates": {"about": "By transition-state theory, at kT/h over the highest in free energy of the top and the two sides, with no tunnelling, diffusion or count of equivalent paths. Where two fragments meet, a constant is per site, and is to be multiplied by both coverages. The adsorbate's atoms vibrate harmonically on a rigid slab, with imaginary modes and those under 50 cm⁻¹ raised to that, which understates the entropy of what is loosely bound.", "°C": [200, 300, 400], "forward": {"rev-vdW-DF2_zero_point_change_to_the_top_eV": -0.04, "rev-vdW-DF2_prefactor_over_the_top_at_300_°C_per_s": "2.9e+12", "log10_rate_constant_per_s": {"rev-vdW-DF2": [-10.8, -6.8, -3.9], "r²SCAN+rVV10": [-13.1, -8.6, -5.5], "optB88-vdW": [-11.4, -7.3, -4.3], "RPBE": [-10.0, -6.0, -3.3], "range": [3.1, 2.6, 2.2], "range_without_RPBE": [2.3, 1.8, 1.6]}}, "backward": {"rev-vdW-DF2_zero_point_change_to_the_top_eV": -0.01, "rev-vdW-DF2_prefactor_over_the_top_at_300_°C_per_s": "5.5e+12", "log10_rate_constant_per_s": {"rev-vdW-DF2": [4.4, 5.8, 6.9], "r²SCAN+rVV10": [5.1, 6.5, 7.4], "optB88-vdW": [3.9, 5.4, 6.5], "RPBE": [3.2, 4.9, 6.1], "range": [1.9, 1.6, 1.3], "range_without_RPBE": [1.2, 1.1, 0.9]}}}, "in_rev-vdW-DF2": {"apart": {"BN*": "B to 3 Al and 1 Ru; N to 2 Al", "B*": "B to 4 Al and 1 Ru", "N*": "N to 4 Al and 1 Ru"}, "along_the_path": {"before": {"eV_against_the_top_on_the_structures_mesh": -2.18, "parting_B1–N2_Å": 1.35, "bonded": "B to 4 Al and 1 Ru; N to 2 Al"}, "top": {"eV_against_the_top_on_the_structures_mesh": 0.0, "parting_B1–N2_Å": 2.31, "bonded": "B to 4 Al and 1 Ru; N to 2 Al and 1 Ru"}, "after": {"eV_against_the_top_on_the_structures_mesh": -0.82, "parting_B1–N2_Å": 3.15, "bonded": "B to 4 Al and 1 Ru; N to 4 Al and 1 Ru"}}, "at_the_top": {"bonds_to_the_slab_Å": {"B1–Ru(s)": [2.02], "B1–Al(s)": [2.2, 2.2, 2.25, 2.25], "N2–Al(s)": [1.89, 1.89], "N2–Ru(s)": [2.42]}, "bader_charge_e": -3.05, "bader_charges_e": {"B1": -1.33, "N2": -1.72}, "work_function_eV": {"clean": 3.36, "with_it": 4.03}, "d_band_centre_of_the_bonded_atoms_when_clean_eV": -1.24, "largest_move_of_a_slab_atom_Å": 0.21, "wavenumbers_cm-1": "245i 392 405 445 504 548", "structure_Å": "B1 0.00 0.00 0.69; N2 1.90 -1.27 0.99; Ru(s) 0.02 -0.02 -1.33; Al(s) -2.09 -0.38 0.12; Al(s) 0.45 -2.15 0.19; Al(s) 2.16 0.42 0.19; Al(s) -0.45 2.08 0.12; Ru(s) 2.41 -1.61 -1.36"}}, "run_times": ["a search for a fragment's poses with the learned potential PET-MAD (86 atoms): 160 s on 16 vCPUs (Intel Xeon).", "a search for a step's saddles with the learned potential PET-MAD (86 atoms): 304 s on 16 vCPUs (AMD EPYC).", "rev-vdW-DF2 search for a saddle and its ends in our DFT code, with the learned potential PET-MAD choosing the steps (86 atoms): 1,049 s on 16 vCPUs (Intel Xeon).", "rev-vdW-DF2 relaxation of a slab in our DFT code (84 atoms): 28 s on 16 vCPUs (AMD EPYC).", "rev-vdW-DF2 single point on a slab in our DFT code, with a search for lower electronic states, 3 runs (84 to 86 atoms): 15 to 194 s each on 16 vCPUs (AMD EPYC).", "r²SCAN+rVV10 single point on a slab in our DFT code, with a search for lower electronic states, 2 runs (84 to 86 atoms): 132 s each on 16 vCPUs (AMD EPYC).", "optB88-vdW single point on a slab in our DFT code, with a search for lower electronic states, 2 runs (84 to 86 atoms): 25 to 41 s each on 16 vCPUs (AMD EPYC, Intel Xeon).", "RPBE single point on a slab in our DFT code, with a search for lower electronic states, 2 runs (84 to 86 atoms): 26 to 28 s each on 16 vCPUs (AMD EPYC).", "searches for saddles and their ends with a learned potential, and not DFT (86 atoms): 19 s on one shared H100.", "rev-vdW-DF2 force constants of an adsorbate by finite differences in our DFT code (86 atoms): 295 s on 16 vCPUs (Intel Xeon)."]}